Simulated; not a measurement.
{"material": "amorphous Si₂Ta₂O₉ on Si", "family": "amorphous insulators on silicon, germanium and other cubic channels", "design": {"channel": "Si", "host": "Ta", "guest": "Si", "share": 0.5, "nitrogen": 0}, "what": "one cell of amorphous Si₂Ta₂O₉", "formula": "Ta16O72Si16", "method": "Quenched from the melt with the learned potential PET-MAD, which also gave the vibrations, and relaxed with its cell in r²SCAN (our DFT code). The gap with vibrations is from one snapshot, so its difference from the gap at rest is noisy. A gap is at Γ. It passes over one filled level for every 20 anions, and up to as many empty ones that are spread over fewer than ten atoms. The optical permittivity is from r²SCAN in VASP.", "check_against_measurements": {"summary": "This method failed its check, against internal photoemission from one group on 12 channels and photoemission from seven groups on silicon. Between channels, a change in the insulator's conduction edge over the channel's valence edge was 0.68 eV off (root mean square), where 0.5 was allowed and predicting no change gives 0.70. A change of insulator was 0.69 eV off for electrons, against 0.64, and 0.87 for holes, against 0.92. Without silica, both were about twice as far off as predicting no change. Against internal photoemission, the conduction edges of insulators other than silica lay 0.5 eV too low on silicon, on average, and 0.5 eV too high on germanium. Barriers for holes were 0.7 eV too high on average, and Al₂O₃'s and HfO₂'s on silicon 0.9 to 2.3 eV too high. Nine of the alloy channels weren't compared, SiGe among them. The channel's gap, which the barrier for electrons subtracts, is unchecked, as are the density, the permittivity and the bonds.", "properties": {}}, "caveats": ["By our own rule, a cell is partly crystallised if its cations' strongest Bragg peak is over half a perfect crystal's. Glassy ones have 0.15 to 0.4 of it, and some lie between.", "The hybrid's gaps of these glasses can miss those of real films by about 2 eV either way. Silica's is 9.9 eV against a measured 8.9 (Afanas'ev and Stesmans, 2000)."], "quench_ps": 13.8, "partly_crystallised": false, "density_g_cm3": 4.666, "optical_permittivity_zz": 2.974, "gap_ev": {"r2scan": 4.275, "hse06": 5.365, "dielectric_dependent_pbe0": 6.949, "dielectric_dependent_pbe0_with_vibrations": 6.491}, "cations": {"Si": {"anions_around": 4.0, "median_bond_angstrom": 1.619}, "Ta": {"anions_around": 5.312, "median_bond_angstrom": 1.935}}, "largest_force_left_ev_angstrom": 0.052, "structure_from_learned_potential": {"lattice_angstrom": [[11.769, 0.0, 0.0], [0.0, 11.769, 0.0], [0.0, 0.0, 11.769]], "sites_fractional": [["Si", 0.1517, 0.7482, 0.732], ["Si", 0.1151, 0.9996, 0.3581], ["O", 0.0508, 0.0688, 0.6734], ["O", 0.8397, 0.0408, 0.578], ["O", 0.577, 0.4271, 0.9833], ["O", 0.3342, 0.4029, 0.3501], ["O", 0.1087, 0.9769, 0.0031], ["Ta", 0.1614, 0.7178, 0.2415], ["O", 0.4261, 0.7192, 0.506], ["O", 0.835, 0.6093, 0.6434], ["Si", 0.7888, 0.8846, 0.071], ["O", 0.0681, 0.0169, 0.2294], ["O", 0.9061, 0.964, 0.8494], ["Ta", 0.4052, 0.3486, 0.7442], ["Si", 0.2415, 0.0348, 0.9783], ["Si", 0.0323, 0.9413, 0.1209], ["O", 0.5146, 0.2818, 0.8313], ["O", 0.0923, 0.4083, 0.0168], ["O", 0.2852, 0.7964, 0.1736], ["O", 0.2357, 0.1531, 0.0422], ["O", 0.3329, 0.1998, 0.6739], ["Si", 0.8343, 0.6212, 0.0686], ["Ta", 0.0453, 0.003, 0.8281], ["O", 0.5602, 0.0891, 0.5644], ["Ta", 0.409, 0.0842, 0.5548], ["O", 0.6625, 0.946, 0.4245], ["O", 0.1588, 0.2792, 0.2048], ["Ta", 0.1848, 0.2116, 0.762], ["O", 0.6384, 0.6549, 0.5428], ["O", 0.9102, 0.4275, 0.4216], ["O", 0.1415, 0.3377, 0.4335], ["O", 0.8561, 0.3335, 0.6664], ["O", 0.5681, 0.7533, 0.3439], ["O", 0.9031, 0.9579, 0.0846], ["Ta", 0.3917, 0.6572, 0.8516], ["O", 0.3825, 0.7334, 0.9916], ["Ta", 0.5963, 0.9065, 0.2827], ["Ta", 0.0152, 0.3536, 0.5242], ["O", 0.725, 0.897, 0.1944], ["O", 0.3841, 0.9827, 0.6839], ["O", 0.368, 0.9518, 0.4637], ["O", 0.2647, 0.3256, 0.8346], ["Ta", 0.2491, 0.2538, 0.3289], ["Ta", 0.9103, 0.5558, 0.3237], ["O", 0.2102, 0.7786, 0.6072], ["O", 0.9668, 0.2021, 0.5058], ["O", 0.5526, 0.6325, 0.8874], ["Ta", 0.2931, 0.8023, 0.4742], ["O", 0.9638, 0.5901, 0.0361], ["O", 0.8072, 0.5861, 0.1996], ["O", 0.6178, 0.1133, 0.9247], ["O", 0.4936, 0.8652, 0.156], ["O", 0.4159, 0.7659, 0.7437], ["Si", 0.9683, 0.0759, 0.5561], ["O", 0.3975, 0.5007, 0.7935], ["Si", 0.6447, 0.9899, 0.8696], ["Ta", 0.6148, 0.2663, 0.9663], ["O", 0.0219, 0.9944, 0.4587], ["O", 0.6814, 0.4744, 0.7899], ["O", 0.9373, 0.5051, 0.8053], ["Ta", 0.8207, 0.3966, 0.7982], ["O", 0.2341, 0.058, 0.8422], ["O", 0.0582, 0.812, 0.1553], ["Si", 0.5137, 0.1943, 0.2378], ["O", 0.7083, 0.9243, 0.9706], ["O", 0.2313, 0.6673, 0.8096], ["O", 0.0667, 0.184, 0.8784], ["O", 0.1621, 0.5914, 0.1418], ["O", 0.0328, 0.6559, 0.3283], ["Si", 0.5405, 0.666, 0.4475], ["Ta", 0.7004, 0.957, 0.5858], ["Ta", 0.464, 0.3801, 0.4296], ["O", 0.0301, 0.6914, 0.7111], ["O", 0.1975, 0.1071, 0.3805], ["O", 0.5489, 0.0645, 0.2664], ["O", 0.5176, 0.5318, 0.4122], ["O", 0.701, 0.0046, 0.7468], ["O", 0.3799, 0.218, 0.4586], ["O", 0.7672, 0.2963, 0.9191], ["O", 0.2574, 0.6842, 0.3716], ["O", 0.4595, 0.3807, 0.5953], ["O", 0.0316, 0.5, 0.6001], ["Si", 0.3808, 0.8364, 0.0857], ["Si", 0.9617, 0.5775, 0.6869], ["Si", 0.7721, 0.6862, 0.5474], ["O", 0.3771, 0.207, 0.2328], ["O", 0.8257, 0.6525, 0.4259], ["O", 0.5691, 0.8687, 0.6316], ["O", 0.8171, 0.754, 0.0515], ["O", 0.9959, 0.4634, 0.2146], ["O", 0.5745, 0.2338, 0.1179], ["O", 0.9682, 0.1928, 0.092], ["Si", 0.4752, 0.8902, 0.7269], ["Si", 0.6354, 0.5293, 0.9125], ["O", 0.1039, 0.2962, 0.6615], ["O", 0.1759, 0.8748, 0.3654], ["Si", 0.0557, 0.5104, 0.101], ["O", 0.5254, 0.9222, 0.8504], ["Ta", 0.0978, 0.2486, 0.0516], ["O", 0.1222, 0.8663, 0.7933], ["O", 0.7854, 0.8191, 0.5801], ["O", 0.3378, 0.9494, 0.018], ["O", 0.7525, 0.5575, 0.9783], ["O", 0.5571, 0.2897, 0.3337]]}, "structure_after_r2scan": {"lattice_angstrom": [[12.047, 0.344, -0.06], [0.344, 11.662, 0.187], [-0.06, 0.187, 11.404]], "sites_fractional": [["Si", 0.1398, 0.7446, 0.7512], ["Si", 0.1218, 0.0044, 0.3618], ["O", 0.9867, 0.0594, 0.6602], ["O", 0.8097, 0.043, 0.5286], ["O", 0.6268, 0.4256, 0.9983], ["O", 0.3328, 0.4, 0.3442], ["O", 0.1013, 0.9846, 0.0005], ["Ta", 0.1676, 0.7179, 0.2511], ["O", 0.4333, 0.7128, 0.5162], ["O", 0.8525, 0.5978, 0.6443], ["Si", 0.7981, 0.9103, 0.0753], ["O", 0.0899, 0.0288, 0.2243], ["O", 0.8953, 0.9933, 0.8835], ["Ta", 0.3875, 0.3633, 0.7494], ["Si", 0.2284, 0.0247, 0.9601], ["Si", 0.0361, 0.9524, 0.1262], ["O", 0.4916, 0.3257, 0.863], ["O", 0.1045, 0.4234, 0.0102], ["O", 0.2888, 0.7943, 0.183], ["O", 0.2363, 0.155, 0.9981], ["O", 0.3411, 0.2026, 0.6926], ["Si", 0.8448, 0.6548, 0.0451], ["Ta", 0.0199, 0.0147, 0.8172], ["O", 0.5585, 0.0786, 0.5587], ["Ta", 0.4103, 0.0813, 0.5724], ["O", 0.6491, 0.9114, 0.4297], ["O", 0.171, 0.268, 0.1916], ["Ta", 0.188, 0.2099, 0.7628], ["O", 0.6494, 0.6451, 0.5436], ["O", 0.911, 0.4408, 0.4143], ["O", 0.1352, 0.3385, 0.4157], ["O", 0.8662, 0.3171, 0.6544], ["O", 0.5638, 0.7342, 0.3357], ["O", 0.9047, 0.9766, 0.1169], ["Ta", 0.3903, 0.6591, 0.86], ["O", 0.4023, 0.716, 0.0119], ["Ta", 0.5985, 0.8888, 0.2773], ["Ta", 0.0107, 0.3437, 0.5092], ["O", 0.7305, 0.8788, 0.196], ["O", 0.4133, 0.0006, 0.7225], ["O", 0.3574, 0.9471, 0.5013], ["O", 0.2393, 0.3468, 0.8174], ["Ta", 0.2531, 0.2505, 0.329], ["Ta", 0.9146, 0.5757, 0.3155], ["O", 0.2064, 0.7696, 0.6259], ["O", 0.9485, 0.2037, 0.4737], ["O", 0.5473, 0.6072, 0.8712], ["Ta", 0.2936, 0.7941, 0.4942], ["O", 0.9721, 0.6121, 0.0164], ["O", 0.8216, 0.627, 0.1832], ["O", 0.5814, 0.1296, 0.8846], ["O", 0.4881, 0.8708, 0.153], ["O", 0.411, 0.7806, 0.7593], ["Si", 0.9365, 0.0757, 0.5267], ["O", 0.3673, 0.5208, 0.7754], ["Si", 0.6458, 0.0046, 0.8732], ["Ta", 0.6151, 0.2644, 0.9653], ["O", 0.0138, 0.9947, 0.4431], ["O", 0.7065, 0.4635, 0.7896], ["O", 0.9424, 0.4696, 0.8158], ["Ta", 0.8334, 0.362, 0.7974], ["O", 0.2072, 0.0401, 0.8167], ["O", 0.0639, 0.8202, 0.1633], ["Si", 0.5144, 0.1827, 0.2406], ["O", 0.7113, 0.989, 0.9973], ["O", 0.2305, 0.6945, 0.8476], ["O", 0.0538, 0.1957, 0.8613], ["O", 0.1645, 0.5982, 0.1426], ["O", 0.0388, 0.6601, 0.3351], ["Si", 0.5444, 0.6551, 0.4525], ["Ta", 0.6946, 0.949, 0.5864], ["Ta", 0.46, 0.3741, 0.4304], ["O", 0.0475, 0.6535, 0.7314], ["O", 0.2001, 0.1076, 0.393], ["O", 0.5551, 0.0518, 0.2719], ["O", 0.5182, 0.5224, 0.4189], ["O", 0.7072, 0.0025, 0.7479], ["O", 0.375, 0.2175, 0.4671], ["O", 0.7651, 0.2578, 0.9088], ["O", 0.2577, 0.677, 0.3899], ["O", 0.4531, 0.3786, 0.6005], ["O", 0.039, 0.4689, 0.6108], ["Si", 0.3795, 0.8297, 0.0891], ["Si", 0.9719, 0.5511, 0.6993], ["Si", 0.7781, 0.681, 0.5526], ["O", 0.3804, 0.1958, 0.2334], ["O", 0.8272, 0.6664, 0.4225], ["O", 0.5743, 0.8583, 0.646], ["O", 0.8321, 0.7907, 0.0158], ["O", 0.9975, 0.4791, 0.2045], ["O", 0.5749, 0.2199, 0.117], ["O", 0.9736, 0.2226, 0.0821], ["Si", 0.4924, 0.8867, 0.7503], ["Si", 0.6561, 0.5291, 0.9074], ["O", 0.113, 0.2456, 0.6296], ["O", 0.1853, 0.8767, 0.3774], ["Si", 0.0606, 0.5274, 0.0915], ["O", 0.5573, 0.903, 0.873], ["Ta", 0.1028, 0.2614, 0.0378], ["O", 0.0765, 0.8617, 0.7898], ["O", 0.7877, 0.8107, 0.5969], ["O", 0.3243, 0.9329, 0.0015], ["O", 0.7566, 0.596, 0.9619], ["O", 0.5524, 0.2776, 0.3371]]}, "run_times": ["r²SCAN and HSE06 on the channel's crystal in our DFT code (8 atoms): 26 s on 16 vCPUs (Intel Xeon).", "melt, quench and vibrations of the glass with PET-MAD, 6 runs (104 atoms): 1,718 to 2,191 s each on 4 vCPUs (AMD EPYC).", "r²SCAN relaxation of the glass in our DFT code, 6 runs (104 atoms): 182 to 539 s each on 16 vCPUs (AMD EPYC, Intel Xeon).", "levels of the glass in our DFT code, once with HSE06 and twice with dielectric-dependent PBE0, 6 runs (104 atoms): 229 to 577 s each on 16 vCPUs (AMD EPYC, Intel Xeon).", "melt and quench of the insulator on the channel with PET-MAD, 10 runs (221 atoms): 618 to 1,160 s each on 16 vCPUs (AMD EPYC, Intel Xeon).", "r²SCAN relaxation of the stack in our DFT code, 10 runs (221 atoms): 90 to 298 s each on 16 vCPUs (AMD EPYC, Intel Xeon)."]}